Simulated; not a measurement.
{"formula": "Hf3Co2RhGa3", "space_group": "P-62m", "property": "magnetic moments under pressure", "method": {"name": "r²SCAN, from cells of slightly less and more volume with the shape and atoms relaxed, at 0 K", "program": "dft", "known_error": "In our tests of r²SCAN on three strongly magnetic metals, the net moment's fall with pressure was within 12% of the measured one in two of them, but three times too small in YFe₂, and in 29 crystals whose d ln m/d ln V was 1 or more, another meta-GGA found no magnetic order in half, and typically differed by a factor of two in the rest."}, "notes": ["The values leave out spin–orbit coupling.", "The remaining notes are on the crystal's structure and ground state.", "r²SCAN puts the magnetic metals Cr, Fe and Co too low in energy beside many of their compounds, so one that has been made can seem unstable, most of all where that element is among its competing phases.", "r²SCAN can give a metal moments that are too large, or that the real one lacks, and can choose the wrong order."], "structure": {"cell": {"a": 7.038, "c": 3.276}, "sites": [["Hf", "3f", 0.3992, 0, 0], ["Co", "2d", "1/3", "2/3", 0.5], ["Rh", "1a", 0, 0, 0], ["Ga", "3g", 0.722, 0, 0.5]], "relaxed_in": "r²SCAN", "starting_structure": "a calculated one from the Open Quantum Materials Database"}, "values": {"log_moment_slope_with_log_volume": 3.03, "hydrostatic_bulk_modulus_GPa": 154}, "ground_state": {"method": "r²SCAN", "program": "dft", "energy_above_hull_meV_per_atom": 5, "magnetic_order": "antiferromagnetic"}, "notes_on_the_results": {"notes": ["With 2% less and more volume (steps of 0.02 in ln V), and the shape and atoms relaxed, in the same magnetic order, the pressure changes by +3.15 and −3.01 GPa, which is a bulk modulus of 154 GPa. Each 1% of volume changes a by 0.15% and c by 0.69%.", "The integral of the spin density's size, which is 0.29 μB per atom, changes by −5.90% when squeezed and by +6.21% when stretched, so d ln m/d ln V is 3.03."]}, "run_times": {"this_property": ["r²SCAN relaxation in a fixed cell, 7 runs (9 atoms, 735 k-points, spin-polarised): from 25 s (2 steps) to 71 s (4 steps) on 16 vCPUs, summing to 5.5 min."]}}